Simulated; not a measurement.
{"formula": "Ca3Pd7Cu2", "space_group": "R-3m", "property": "relaxed structure and formation energy", "method": {"name": "r²SCAN", "program": "dft", "known_error": "On alloys and other crystals with few anions or none in our tests, it missed measured formation enthalpies by 0.05 eV per atom and volumes by 1.5% on average. Its competing phases and elements may have used any of our builds. Put on one zero, their energies agreed within 0.13 meV per atom in nine of ten, but about one magnetic run in fifty ended in another state."}, "notes": ["A learned potential took the relaxation's first steps, and DFT finished it. No distortion of lower symmetry was looked for, except any that an order of spins or orbitals brings, so the crystal may be unstable against one.", "The hull is built from a list of measured and predicted phases of these elements, in the same method. Most of those were relaxed by a learned potential and then loosely by DFT, which in a few left the potential's cell as it was.", "In our tests the cohesive energies of 22 transition metals missed by 0.4 eV per atom on average, and a compound carries its elements' errors in proportion.", "The states at the Fermi level are averaged over about 0.1 eV.", "A label such as Ca1 counts that element's sites, in the structure's order.", "The formation energy is relative to fcc Ca, fcc Pd (ferromagnetic in r²SCAN, unlike the real metal; the moments lower that metal by about 10 meV per Pd atom) and fcc Cu.", "Our list of phases has no other structure of this formula, so none was compared."], "values": {"formation_energy_eV_per_atom": -0.556, "energy_above_hull_meV_per_atom": 10, "cohesive_energy_eV_per_atom": 4.12, "band_gap_eV": 0.0, "states_at_fermi_level_per_eV_per_atom": 0.36, "unenhanced_sommerfeld_coefficient_mJ_per_K2_per_mol_of_atoms": 0.86, "density_g_per_cm3": 7.72, "volume_Å3_per_atom": 17.78, "magnetic_order": "none", "dimensions_of_bonding": 3, "is_polar": false, "nearest_neighbours_Å": {"Pd–Cu": 2.56, "Pd–Pd": 2.68, "Ca–Pd": 3.09, "Ca–Cu": 3.11}, "neighbours": {"Ca1": "6 Cu at 3.11 Å, 12 Pd at 3.38 Å and 2 Ca at 3.57 Å", "Ca2": "12 Pd (6 at 3.09, 3 at 3.18 and 3 at 3.29 Å) and 4 Ca (3 at 3.40 and 1 at 3.57 Å)", "Pd1": "6 Pd at 2.71 Å and 6 Ca at 3.18 Å [icosahedron]", "Pd2": "2 Cu at 2.56 and 2.57 Å, 5 Pd (2 at 2.68, 2 at 2.70 and 1 at 2.71 Å) and 5 Ca (2 at 3.09, 1 at 3.29 and 2 at 3.38 Å) [icosahedron]", "Cu": "6 Pd (3 at 2.56 and 3 at 2.57 Å), 3 Ca at 3.11 Å and 3 Cu at 3.11 Å"}, "lowest_mixture_of_other_formulas": [{"formula": "CaPd2", "space_group": "Fd-3m", "share_of_atoms": 0.708, "formation_energy_eV_per_atom": -0.716, "structure_is_from": "the Materials Project"}, {"formula": "CaPd6Cu6", "space_group": "Immm", "share_of_atoms": 0.181, "formation_energy_eV_per_atom": -0.263, "structure_is_from": "Alexandria"}, {"formula": "PdCu3", "space_group": "P4/mmm", "share_of_atoms": 0.111, "formation_energy_eV_per_atom": -0.102, "structure_is_from": "the Materials Project"}], "energy_above_that_mixture_meV_per_atom": 10}, "structure": {"cell": {"a": 5.381, "c": 25.535}, "sites": [["Ca", "3a", 0, 0, 0], ["Ca", "6c", 0, 0, 0.1397], ["Pd", "3b", 0, 0, 0.5], ["Pd", "18h", 0.1658, 0.8342, 0.2533], ["Cu", "6c", 0, 0, 0.3334]], "relaxed_in": "r²SCAN", "before_relaxation": {"source": "a calculated one from the Alexandria database", "space_group": "R-3m", "cell": {"a": 5.448, "c": 25.808}, "sites": [["Ca", "3a", 0, 0, 0], ["Ca", "6c", 0, 0, 0.1399], ["Pd", "3b", 0, 0, 0.5], ["Pd", "18h", 0.1657, 0.8343, 0.2529], ["Cu", "6c", 0, 0, 0.3334]]}}, "notes_on_the_results": {"notes": ["The relaxed crystal is itself among the listed phases, one from Alexandria.", "No lower state came from starting with parallel spins."]}, "run_times": {"relaxation_and_ground_state": ["The learned potential PET-MAD, first guess at the structure, which DFT may not use (12 atoms): 11 s on 4 vCPUs (Intel Xeon).", "r²SCAN single point, 5 runs (12 atoms): from 12 s (49 k-points, spin-polarised) to 43 s (500 k-points) on 4 vCPUs (Intel Xeon), summing to 1.9 min.", "r²SCAN relaxation (12 atoms, 196 k-points, 4 steps): 12 s on 16 vCPUs (Intel Xeon).", "r²SCAN single point with band energies (12 atoms, 242 k-points, bands at 150 k-points): 9 s on 16 vCPUs (AMD EPYC).", "Together these used 14 vCPU-minutes."]}}